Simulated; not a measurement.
{"formula": "Cu2MnInSe4", "space_group": "I-42m", "property": "magnetic ground state among collinear orders", "method": {"name": "r²SCAN", "program": "dft", "known_error": "On metals of V to Ni other than oxides and halides in our tests, it told rightly whether a magnet has a net moment or is an antiferromagnet in 82 of 96, made strong magnets' net moments 14% too large on average, and gave moments to 13 of 22 that have no magnetic order. Its competing phases and elements may have used one too. Put on one zero, their energies agreed within 0.13 meV per atom in nine of ten, but about one magnetic run in fifty ended in another state."}, "notes": ["The moments are spins alone, and a site's is that within a sphere whose radius is about 0.4 of its atom's shortest bond.", "The polarisation is averaged over about 0.1 eV.", "Without a U, r²SCAN can turn an insulating sulfide or selenide with moments into a metal, as r²SCAN did GaV₄S₈ in our tests, though most such metals had no gap in HSE06 either.", "r²SCAN can give a metal moments that are too large, or that the real one lacks, and can choose the wrong order."], "caution": "Some of these results are doubtful; see the notes after them.", "values": {"magnetic_order": "ferromagnetic", "kind_of_order_is_decided_in_this_method": true, "net_moment_μB_per_formula_unit": 4.0, "magnetisation_T": 0.25, "site_moments_μB": {"Cu": -0.16, "Mn": 4.11, "Se": -0.05}, "spin_polarisation_at_fermi_level_percent": 100, "whole_band_gap_of_the_insulating_spin_eV": 1.33, "list_of_orders": [{"order": "parallel spins", "energy_meV_per_magnetic_atom": 0}, {"order": "spins opposed in 1/4 of the Mn–Mn pairs at 5.73 Å and 1/4 at 7.00 Å", "energy_meV_per_magnetic_atom": 33}, {"order": "spins opposed in all of the Mn–Mn pairs at 5.73 Å and half at 7.00 Å", "energy_meV_per_magnetic_atom": 66}, {"order": "spins opposed in half of the Mn–Mn pairs at 5.73 Å and half at 7.00 Å", "energy_meV_per_magnetic_atom": 68}]}, "structure": {"cell": {"a": 5.727, "c": 11.41}, "sites": [["Cu", "4d", 0, 0.5, 0.25], ["Mn", "2a", 0, 0, 0], ["In", "2b", 0, 0, 0.5], ["Se", "8i", 0.2409, 0.2409, 0.1358]], "relaxed_in": "r²SCAN", "starting_structure": "a calculated one from the Alexandria database"}, "ground_state": {"method": "r²SCAN", "program": "dft", "energy_above_hull_meV_per_atom": 10}, "notes_on_the_results": {"notes": ["By their coarse meshes of k-points, the list's energies can be several meV off.", "This is the lowest state found from seven collinear starts. The list's distances and energies, per Mn, are from rougher runs with fewer k-points, on the structure relaxed from parallel spins. With the two compared states relaxed and with the full k-points, the best other state of short period lies 66 meV per Mn higher. An order that turns over less often, as with two layers up and two down, lies closer to parallel spins, at +35 meV per Mn with the full k-points, but isn't counted as the best other state. The list leaves out further states, from +98 up.", "The Mn ions lie on a symmetry axis and, by a rough count from the net moment, may have their d level partly filled. Uniform strains that split it led to no clearly lower state, but no run started from a Jahn–Teller distortion that alternates from ion to ion. So r²SCAN could have missed a gap that needs such a distortion, or an order of the orbitals or charges.", "It is a half-metal, with its gap in the minority spin."]}}